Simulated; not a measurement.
{"formula": "NiP", "space_group": "Pbca", "property": "Seebeck coefficient against doping and temperature", "of": {"carriers": "holes"}, "method": {"name": "Boltzmann equation at a constant relaxation time, on HSE06's bands with spin–orbit coupling, as our own script fitted them to its levels and r²SCAN's", "program": "The DFT code and BoltzTraP2 26.3.1", "known_error": "In our tests on five undoped semimetals at 300 K, it had the wrong sign in two, and missed the measured coefficients by 8 to 79 μV/K, while it gave another, Fe₂VAl, a false gap of about 1 eV. In later tests with the DFT code on ScAs and WSi₂, whose bands overlap by over 1 eV, it had the right signs, and missed their small coefficients by up to 7 μV/K. Our only test on a doped crystal whose bands overlap by over 0.1 eV in r²SCAN was Cu₃SbSe₄, which is really a semiconductor, and there it missed measured coefficients by up to 370 μV/K."}, "notes": ["BoltzTraP2 interpolated the bands from 796 k-points that symmetry leaves distinct, and misses further points near the edges by about 5 meV.", "Each mass is that of one parabolic band with as many holes and the same conductivity or Seebeck coefficient. Those are of the holes alone, and count the undoped crystal's own among them.", "The values without an axis are for grains of all orientations side by side.", "While one sign of carrier conducts, the coefficient depends on how the relaxation time changes with energy, and not on its length. The second set of values has scattering in proportion to the density of states, which in doped crystals missed measurements by more, nearly always falling short, and sometimes had the wrong sign. Among undoped semimetals it had the measured sign in CoSi, NbP, NbAs, TaAs and ScAs, but on r²SCAN's bands not in Fe₂VAl.", "Doping only moves the Fermi level in the static crystal's bands, which is crude at 10²¹ per cm³. Phonon drag and polarons are left out, and whether the crystal can be so doped or so heated isn't calculated."], "caution": "Some of these results are doubtful; see the notes after them.", "structure": {"cell": {"a": 4.851, "b": 6.873, "c": 5.997}, "sites": [["Ni", "8c", 0.0151, 0.1021, 0.1935], ["P", "8c", 0.1743, 0.1124, 0.5567]], "relaxed_in": "r²SCAN", "starting_structure": "a measured one from the Crystallography Open Database"}, "values": {"net_doping_per_cm3": [1e+18, 1e+19, 1e+20, 1e+21], "seebeck_coefficient_microvolt_per_K": {"300 K": [-2, -2, -2, 0], "600 K": [-4, -4, -3, 2], "900 K": [-5, -5, -4, 4]}, "seebeck_coefficient_with_scattering_by_density_of_states_microvolt_per_K": {"300 K": [-12, -12, -12, -11], "600 K": [-18, -18, -18, -18], "900 K": [-18, -18, -18, -17]}, "seebeck_coefficient_by_axis_microvolt_per_K": {"a": {"300 K": [-9, -9, -10, -12], "600 K": [-22, -22, -22, -22], "900 K": [-35, -35, -35, -32]}, "b": {"300 K": [-2, -2, -1, 4], "600 K": [-1, 0, 1, 12], "900 K": [4, 4, 5, 19]}, "c": {"300 K": [5, 5, 5, 4], "600 K": [12, 12, 12, 12], "900 K": [17, 17, 17, 18]}}, "conductivity_over_relaxation_time_1e18_per_ohm_m_s": {"300 K": [150, 150, 150, 150], "600 K": [150, 150, 150, 150], "900 K": [160, 160, 160, 160]}, "conductivity_over_relaxation_time_by_axis_1e18_per_ohm_m_s": {"a": {"300 K": [150, 150, 150, 130], "600 K": [150, 150, 150, 130], "900 K": [150, 150, 150, 140]}, "b": {"300 K": [180, 180, 180, 190], "600 K": [190, 190, 190, 200], "900 K": [200, 200, 200, 210]}, "c": {"300 K": [130, 130, 130, 130], "600 K": [120, 120, 120, 130], "900 K": [120, 120, 120, 130]}}, "undoped_seebeck_coefficient_microvolt_per_K": {"300 K": -2, "600 K": -4, "900 K": -5}, "undoped_seebeck_coefficient_with_scattering_by_density_of_states_microvolt_per_K": {"300 K": -12, "600 K": -18, "900 K": -18}, "undoped_seebeck_coefficient_by_axis_microvolt_per_K": {"a": {"300 K": -9, "600 K": -22, "900 K": -35}, "b": {"300 K": -2, "600 K": -1, "900 K": 4}, "c": {"300 K": 5, "600 K": 12, "900 K": 17}}, "undoped_conductivity_over_relaxation_time_1e18_per_ohm_m_s": {"300 K": 150, "600 K": 150, "900 K": 160}, "undoped_conductivity_over_relaxation_time_by_axis_1e18_per_ohm_m_s": {"a": {"300 K": 150, "600 K": 150, "900 K": 150}, "b": {"300 K": 180, "600 K": 190, "900 K": 200}, "c": {"300 K": 130, "600 K": 120, "900 K": 120}}, "undoped_carriers_of_each_sign_per_cm3": {"300 K": 1.2e+21, "600 K": 1.3e+21, "900 K": 1.5e+21}, "fermi_level_below_the_valence_band_top_eV": {"300 K": [0.43, 0.43, 0.44, 0.49], "600 K": [0.42, 0.43, 0.43, 0.49], "900 K": [0.42, 0.42, 0.43, 0.48]}, "conductivity_mass_in_electron_masses": {"300 K": [0.52, 0.52, 0.53, 0.59], "600 K": [0.55, 0.55, 0.56, 0.61], "900 K": [0.59, 0.59, 0.59, 0.64]}, "seebeck_mass_in_electron_masses": {"300 K": [1.4, 1.4, 1.4, 1.5], "600 K": [1.4, 1.4, 1.4, 1.5], "900 K": [1.4, 1.4, 1.4, 1.5]}, "highest_power_factor_over_relaxation_time_1e10_W_per_m_K2_s": {"600 K": 0.066, "900 K": 0.24}, "doping_at_that_power_factor_per_cm3": {"600 K": 1e+21, "900 K": 1e+21}, "seebeck_coefficient_at_that_power_factor_microvolt_per_K": {"600 K": 2, "900 K": 4}, "overlap_of_these_bands_eV": 0.73}, "ground_state": {"method": "r²SCAN", "program": "dft", "energy_above_hull_meV_per_atom": 17, "magnetic_order": "none"}, "notes_on_the_results": {"notes": ["The bands are r²SCAN's, corrected by a fit to HSE06's own levels at 64 k-points. Near the edges the fit misses a point that is left out of it by about 22 meV, on average.", "The bands have an overlap of 0.73 eV, against an overlap of 0.55 eV in r²SCAN with spin–orbit coupling. A narrow gap or an overlap can change much with the method, and these results with it. HSE06 was made self-consistent on a thin k-mesh, which can widen a narrow gap by about 0.05 eV.", "Within 0.3 eV of their top, the valence bands have maxima at a point near k = (0, 0.08, 0.23) (2 valleys). Here k is in the reciprocal axes of the conventional cell. Valleys with a barrier of under 15 meV between them count as one.", "If the real crystal has a gap, even HSE06 may leave it too narrow or closed, since the structure was relaxed without one, which can move the bonds that set it.", "The undoped crystal's own electrons and holes change the coefficient by 10 μV/K or more up to 10²¹ per cm³ at 300 K, up to 10²¹ at 600 K and up to 10²¹ at 900 K, and the second set's often at heavier doping and lower temperature too. Those values, of which some even have their sign reversed, hang on the overlap, and on giving electrons and holes the same relaxation time.", "The undoped values hang on the overlap, and the coefficient above all on the assumption that electrons and holes have the same relaxation time.", "The highest power factor is sought among the dopings of 10¹⁷ to 10²¹ per cm³ that give the coefficient the carriers' own sign, and leave the Fermi level within 0.5 eV of the overlap. At 600 and 900 K it is still rising at one of those limits. At 300 K there is no such doping. At 600 and 900 K its coefficient is under 100 μV/K in size, so the carriers' own conduction of heat would leave a poor thermoelectric."]}, "run_times": {"this_property": ["r²SCAN+SOC single point with band energies, 19 runs (16 atoms, 240 k-points): from 29 s (bands at 10 k-points) to 62 s (bands at 64 k-points) on 16 vCPUs, summing to 14 min.", "Gaussian-process model of a hybrid's correction to the bands, 5 runs: 2 to 3 s each on 4 vCPUs (AMD EPYC), summing to 12 s.", "HSE06+SOC single point with band energies, 8 runs (16 atoms, 24 k-points, light settings): from 4.7 min (bands at 6 k-points) to 11 min (bands at 9 k-points) on 32 vCPUs (AMD EPYC), summing to 49 min.", "BoltzTraP2, band interpolation and Boltzmann transport (16 atoms, 14 bands, 796 irreducible k-points): 30 s on 4 vCPUs (AMD EPYC).", "BoltzTraP2, band interpolation and search for valleys (16 atoms, 14 bands, 796 irreducible k-points): 24 s on 4 vCPUs (AMD EPYC).", "Together these used 30 vCPU-hours."]}}